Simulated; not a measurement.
{"formula": "Sr4GeSe5", "space_group": "I4", "property": "spin–orbit splittings at the band edges", "method": {"name": "r²SCAN with spin–orbit coupling", "program": "dft", "known_error": "In our tests on 11 semiconductors with no atom heavier than tellurium, r²SCAN's split-off energies were typically 5% under the measured ones (in Carrier and Wei, arXiv:cond-mat/0403409), while its gaps are usually too narrow, and its spin splittings have had only one test against measurement (Sakano et al., arXiv:1205.3005)."}, "notes": ["The bands, and so the gap, were made self-consistent with spin–orbit coupling, with no atom moved.", "Coordinates of k are in the reciprocal axes of the conventional cell.", "The remaining notes are on the crystal's structure and ground state.", "The gap in r²SCAN+rVV10 is typically 20 to 30% too narrow, by our tests."], "values": {"r²SCAN_gap_without_the_coupling_eV": 2.69, "r²SCAN_gap_with_the_coupling_eV": 2.61, "valence_top_at": "near k = (0.26, 0.11, 0)", "conduction_bottom_at": "zone-boundary point k = (1, 0, 0)", "valence_spin_splitting_meV": 87, "conduction_spin_splitting_meV": 0, "conduction_spin_splitting_coefficient_α_eV_Å": "under 0.05"}, "structure": {"cell": {"a": 9.719, "c": 6.2}, "sites": [["Sr", "8c", 0.0997, 0.3, 0], ["Ge", "2a", 0, 0, 0.4629], ["Se", "2a", 0, 0, 0.056], ["Se", "8c", 0.0968, 0.2913, 0.4988]], "relaxed_in": "r²SCAN+rVV10", "starting_structure": "a calculated one from the Alexandria database"}, "ground_state": {"method": "r²SCAN+rVV10", "program": "dft", "energy_above_hull_meV_per_atom": 57, "magnetic_order": "none"}, "notes_on_the_results": {"notes": ["Without the coupling, neither edge is a threefold level that lies clear of the other bands, so no split-off energy is given.", "Spins at the valence edge: the band's two branches lie 87 meV apart. The edge lies 0.184 Å⁻¹ from Γ, where time reversal makes them meet, and 157 meV higher than the band there. That is more than the splitting, so the edge has been moved by something else, and no linear coefficient describes it. Close to Γ the band's branches part by 2αk, with α of 0.96 eV Å across [0 0 1] and next to nothing along it, which doesn't count as the edge's.", "Spins at the conduction edge: the band's two branches lie within 1 meV of each other. Near the zone-boundary point k = (1, 0, 0) they have no splitting that is linear in k, or one with a coefficient under 0.05 eV Å."]}, "run_times": {"this_property": ["r²SCAN single point, 2 runs (10 atoms): 10 s (32 k-points) and 21 s (160 k-points) on 4 vCPUs (AMD EPYC).", "r²SCAN single point with band energies, 3 runs (10 atoms, 32 k-points): from 18 s (bands at 10 k-points) to 36 s (bands at 63 k-points) on 4 vCPUs (AMD EPYC), summing to 87 s.", "r²SCAN+SOC single point with band energies (10 atoms, 32 k-points, with a search for the band edges over many further k-points): 40 s on 16 vCPUs (AMD EPYC).", "Together these used 19 vCPU-minutes."]}}